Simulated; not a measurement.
{"formula": "SrNiIrAs2", "space_group": "I-4m2", "property": "plasma frequency and Fermi velocity", "method": {"name": "r²SCAN", "program": "The DFT code and BoltzTraP2 26.3.1", "known_error": "In our tests on 28 metals, its plasma frequencies missed the measured ones by 13% in the median and were mostly too high, most of all in the magnets Fe and FeSn, at 1.7 and 2.6 times the measured."}, "notes": ["BoltzTraP2 interpolated the bands from 187 irreducible k-points. The sums over the Fermi surface are at 300 K, without spin–orbit coupling. The plasma frequency is Drude's, unscreened. All electrons are taken to have one mean free path λ, which isn't calculated. Correlations that make electrons heavier are left out.", "These are the figures of the magnetic order that is given, and can change much with that order.", "The remaining notes are on the crystal's structure and ground state.", "r²SCAN can give a metal moments that are too large, or that the real one lacks, and can choose the wrong order."], "caution": "The crystal's structure or ground state is in some doubt; see the notes after the results.", "values": {"plasma_frequency_eV": 4.27, "rms_fermi_velocity_1e5_m_per_s": 4.97, "resistivity_times_mean_free_path_1e-16_ohm_m2": 14.2, "lowest_plasma_frequency_eV": 4.21, "highest_plasma_frequency_eV": 4.3, "resistivity_times_mean_free_path_along_best_axis_1e-16_ohm_m2": 13.4, "resistivity_times_mean_free_path_along_worst_axis_1e-16_ohm_m2": 16.1, "spin_polarisation_of_current_percent": 11}, "structure": {"cell": {"a": 4.01, "c": 12.069}, "sites": [["Sr", "2a", 0, 0, 0], ["Ni", "2c", 0, 0.5, 0.25], ["Ir", "2d", 0, 0.5, 0.75], ["As", "4e", 0, 0, 0.3623]], "relaxed_in": "r²SCAN", "starting_structure": "a calculated one from the Alexandria database"}, "ground_state": {"method": "r²SCAN", "program": "dft", "energy_above_hull_meV_per_atom": 67, "magnetic_order": "ferromagnetic", "kind_of_order_is_decided_in_this_method": false}, "notes_on_the_results": {"notes": ["The plasma frequency is 4.30 eV in the ab plane and 4.21 along c, with a root mean square of 4.27.", "The resistivity times λ is 13.4 × 10⁻¹⁶ Ω m² in the ab plane and 16.1 along c, with a harmonic mean of 14.2.", "The mean plasma frequency is 3.19 eV for the majority spin and 2.84 eV for the minority spin, which add in squares. In these sums the two spins have 0.34 and 0.21 states per eV and atom, with root-mean-square velocities of 4.71 and 5.37 × 10⁵ m/s. With one relaxation time, the current's spin polarisation is 11%, in favour of the majority spin.", "The remaining notes are on the crystal's structure and ground state.", "The magnetic order is undecided, since the lowest states are too close to rank with confidence."]}, "run_times": {"this_property": ["r²SCAN single point with band energies (5 atoms, 864 k-points, bands at 87 k-points, spin-polarised): 42 s on 4 vCPUs (AMD EPYC).", "r²SCAN single point with band energies, 2 runs (5 atoms, 864 k-points, spin-polarised): 16 s (bands at 187 k-points) and 27 s (bands at 320 k-points) on 16 vCPUs (AMD EPYC).", "BoltzTraP2, band interpolation and Boltzmann transport, 2 runs (5 atoms, 8 bands): 12 s (87 irreducible k-points) and 13 s (187 irreducible k-points) on 4 vCPUs (Intel Xeon).", "Together these used 16 vCPU-minutes."]}}